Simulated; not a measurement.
{"formula": "BaMgAu4Sn2", "space_group": "R-3m", "property": "electric field gradients and quadrupole couplings", "method": {"name": "r²SCAN", "program": "dft", "known_error": "In our tests on 74 crystals, 83 quadrupole couplings of various elements lay typically 10% from the measured ones, and within 25% four times in five, though small ones can be far off."}, "notes": ["Spin–orbit coupling is left out, which can move the gradients at and beside Au and Sn. In our tests it moved some heavy elements' by next to nothing, and Bi's in Bi₂Se₃ by over half."], "caution": "Some of these results are doubtful; see the notes after them.", "values": {"sites": null}, "structure": {"cell": {"a": 4.737, "c": 29.082}, "sites": [["Ba", "3a", 0, 0, 0], ["Mg", "3b", 0, 0, 0.5], ["Au", "6c", 0, 0, 0.1449], ["Au", "6c", 0, 0, 0.4046], ["Sn", "6c", 0, 0, 0.2425]], "relaxed_in": "r²SCAN", "starting_structure": "a calculated one from the Alexandria database"}, "ground_state": {"method": "r²SCAN", "program": "dft", "energy_above_hull_meV_per_atom": 84, "magnetic_order": "none"}, "notes_on_the_results": {"notes": ["The gradients are for atoms at rest. Vzz is the tensor's principal value of largest size, in 10²¹ V/m², and η its asymmetry. C_Q is the size of eQVzz/h, for ¹⁹⁷Au, which has spin 3/2 and Q = +547 mb (Stone, IAEA, INDC(NDS)-0833, 2021). A site's number counts its element's sites in the structure's order. None is given as a value, since a gradient at Au didn't settle.", "The gradient at Au1 didn't settle, since its Vzz of about −0.37 changes by 0.18 on a coarser mesh of k-points.", "At Au2, Vzz = +22.1 along c (towards a neighbouring Mg) and η = 0, so ¹⁹⁷Au has C_Q = 293 MHz and its NQR line at 146 MHz.", "By Löwdin's projections, Au2's d orbitals hold 9.70 electrons, and dxy + dx²−y² − (dxz + dyz)/2 − dz² is −0.04, with z along the axis of Vzz. These counts move charge from anions to cations, so they compare only between sites with like neighbours, and to about 0.03 electron. A positive imbalance makes Vzz more positive, but uneven p orbitals, which aren't counted, often outweigh it.", "Vzz at other sites: Ba −2.02, Mg +0.76, Sn −0.48.", "At another element's site that isn't called unsure, a coarser mesh of k-points may change the gradient by up to a quarter, or by 0.04 × 10²¹ V/m² where it is small."]}, "run_times": {"this_property": ["r²SCAN single point with electric field gradients, 2 runs (8 atoms, 800 eV cutoff): 25 s (1,323 k-points) and 49 s (2,700 k-points) on 16 vCPUs (AMD EPYC).", "r²SCAN single point (8 atoms, 578 k-points): 20 s on 4 vCPUs (AMD EPYC).", "Together these used 21 vCPU-minutes."]}}